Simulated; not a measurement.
{"formula": "B4C", "space_group": "R-3m", "property": "relaxed structure and ground state", "method": {"name": "r²SCAN+D4", "program": "dft", "in_general": "The crystal is relaxed with density functional theory in a plane-wave PAW code, using r²SCAN+D4, with spin. That is r²SCAN, a meta-GGA functional, with the D4 correction for dispersion forces. DFT starts from a learned potential's guess (PET-MAD or PET-OMat) where that lies near the starting structure, and from the starting structure too where the guess goes far. A few collinear magnetic orders are tried wherever a moment survives, and the relaxation keeps the starting symmetry unless such an order lowers it. All this is at 0 K, for perfectly ordered crystals, without zero-point energy, spin–orbit coupling or a Hubbard U. D4 adds an attraction between pairs of atoms, whose strength goes by their elements, their numbers of neighbours and their estimated charges, and a term for triples. For many elements the pairs' strength can change abruptly with the number of neighbours, which put steps of up to 40 meV per atom in the energies of their measured crystals as we scaled the cells. Such steps turned up with Be, Na, Mg, K, Ca, Cr, Mn, Fe, Co, Ni, Rb, Sr, Tc, Ru, Pd, In, Sn, Cs, Ba, Eu, Re, Os, Tl and Pb, though seldom with some of them. Smaller ones, of up to about 7 meV per atom, also turned up with some of the other elements, most often Mo and W.", "caveats": ["This is the ideal B₁₂(CCC) structure that was first published. Real boron carbide has mostly B₁₁C icosahedra and C–B–C chains, and a model of that is calculated apart."]}, "values": {"volume_Å3_per_atom": 7.32, "density_g_per_cm3": 2.51, "formation_energy_eV_per_atom": -0.048, "band_gap_eV": 1.79, "least_direct_gap_eV": 1.83, "magnetic_order": "none"}, "structure": {"cell": {"a": 5.62, "c": 12.048}, "sites": [["B", "18h", 0.1079, 0.8921, 0.3861], ["B", "18h", 0.1659, 0.8341, 0.1405], ["C", "3a", 0, 0, 0], ["C", "6c", 0, 0, 0.1099]], "relaxed_in": "r²SCAN+D4", "starting_structure": "a calculated one from the Materials Project", "before_relaxation": {"space_group": "R-3m", "cell": {"a": 5.634, "c": 12.077}, "sites": [["B", "18h", 0.108, 0.892, 0.3861], ["B", "18h", 0.1659, 0.8341, 0.1405], ["C", "3a", 0, 0, 0], ["C", "6c", 0, 0, 0.1099]]}}, "notes_on_the_results": {"notes": ["Relaxed B₄C: space group R-3m, 15 atoms in the primitive cell, 7.32 Å³ per atom, 2.51 g/cm³", "Neighbours: B1 has 6 B (1 at 1.71, 3 at 1.78 and 2 at 1.82 Å). B2 has 1 C at 1.66 Å and 5 B (2 at 1.75 and 3 at 1.78 Å). C1 has 2 C at 1.32 Å (180° apart). C2 has 1 C at 1.32 Å and 3 B at 1.66 Å.", "Formation energy: −0.048 eV per atom, from α-rhombohedral B (space group R-3m) and graphite (space group P6_3/mmc).", "Magnetism: no moments survive from a start with parallel spins.", "Band gap (r²SCAN+D4): 1.79 eV, indirect, from a point near k = (0.33, 0, 0.29) to a point near k = (0.54, 0, 0.17). At their nearest, the two edges' k-points lie 0.28 Å⁻¹ apart. The least direct gap is 1.83 eV, at the zone-boundary point k = (0.5, 0, 0.5). Here k is in the reciprocal axes of the conventional cell."]}, "run_times": {"this_calculation": ["The learned potential PET-MAD, first guess at the structure, which DFT may not use (15 atoms): 11 s on 4 vCPUs (AMD EPYC).", "r²SCAN+D4 single point, 2 runs (15 atoms): 5 s (7×7×7 k-mesh) and 12 s (80 k-points, spin-polarised) on 4 vCPUs (Intel Xeon).", "r²SCAN+D4 relaxation (15 atoms, 80 k-points, 5 steps): 28 s on 4 vCPUs (Intel Xeon).", "r²SCAN+D4 single point with band energies, 3 runs (15 atoms, 80 k-points): from 3 s (bands at 15 k-points) to 12 s (bands at 67 k-points) on 4 vCPUs (Intel Xeon), summing to 19 s.", "Together these used 5.0 vCPU-minutes."]}}